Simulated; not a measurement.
{"formula": "LiAgS4O14", "space_group": "P-1", "property": "relaxed structure and formation energy", "method": {"name": "r²SCAN", "program": "dft", "known_error": "On oxides and halides in our tests, it missed measured formation enthalpies by 0.07 eV per atom and volumes by 1% on average. Its competing phases and elements may have used any of our builds. Put on one zero, their energies agreed within 0.13 meV per atom in nine of ten, but about one magnetic run in fifty ended in another state."}, "notes": ["A learned potential took the relaxation's first steps, and DFT finished it. No distortion of lower symmetry was looked for, except any that an order of spins or orbitals brings, so the crystal may be unstable against one.", "The hull is built from a list of measured and predicted phases of these elements, in the same method. Most of those were relaxed by a learned potential and then loosely by DFT, which in a few left the potential's cell as it was.", "In our tests the cohesive energies of 22 transition metals missed by 0.4 eV per atom on average, and a compound carries its elements' errors in proportion.", "A label such as S1 counts that element's sites, in the structure's order.", "The formation energy is relative to bcc Li, fcc Ag, orthorhombic S₈ and O₂ molecules.", "Our list of phases has no other structure of this formula, so none was compared.", "In our tests on oxides and fluorides of Cu or Ag that is beyond divalent, the gap in r²SCAN was typically 45 to 65% narrower than HSE06's, which may itself be too wide."], "structure": {"cell": {"a": 5.386, "b": 6.636, "c": 8.478, "alpha": 107.56, "beta": 90.28, "gamma": 103.1}, "sites": [["Li", "1a", 0, 0, 0], ["Ag", "1g", 0, 0.5, 0.5], ["S", "2i", 0.1478, 0.3247, 0.7668], ["S", "2i", 0.4377, 0.7481, 0.773], ["O", "2i", 0.0568, 0.5829, 0.29], ["O", "2i", 0.0702, 0.2672, 0.9113], ["O", "2i", 0.2385, 0.1783, 0.6336], ["O", "2i", 0.2793, 0.8847, 0.8581], ["O", "2i", 0.2908, 0.1706, 0.2052], ["O", "2i", 0.364, 0.6539, 0.589], ["O", "2i", 0.3884, 0.54, 0.8414]], "relaxed_in": "r²SCAN", "before_relaxation": {"source": "a guess, made by putting other elements into another crystal's structure, and relaxing or resizing it with learned potentials", "space_group": "P-1", "cell": {"a": 5.471, "b": 6.646, "c": 8.548, "alpha": 106.91, "beta": 91.76, "gamma": 102.69}, "sites": [["Li", "1a", 0, 0, 0], ["Ag", "1g", 0, 0.5, 0.5], ["S", "2i", 0.152, 0.3108, 0.7608], ["S", "2i", 0.4296, 0.7381, 0.7752], ["O", "2i", 0.0504, 0.5956, 0.2952], ["O", "2i", 0.0829, 0.255, 0.9053], ["O", "2i", 0.233, 0.1621, 0.6287], ["O", "2i", 0.2625, 0.8602, 0.8588], ["O", "2i", 0.305, 0.1701, 0.1951], ["O", "2i", 0.3602, 0.6557, 0.5917], ["O", "2i", 0.3943, 0.5219, 0.8311]]}}, "values": {"formation_energy_eV_per_atom": -1.239, "energy_above_hull_meV_per_atom": 10, "cohesive_energy_eV_per_atom": 4.04, "band_gap_eV": 1.4, "gap_is_direct": false, "least_direct_gap_eV": 1.42, "density_g_per_cm3": 2.76, "volume_Å3_per_atom": 14.03, "magnetic_order": "none", "dimensions_of_bonding": 3, "is_polar": false, "nearest_neighbours_Å": {"S–O": 1.42, "Ag–O": 2.02, "Li–O": 2.07}, "neighbours": {"Li": "6 O (2 at 2.07, 2 at 2.09 and 2 at 2.18 Å) [LiO₆ octahedron]", "Ag": "4 O at 2.02 Å [AgO₄ square]", "S1 and S2": "4 O at 1.42 to 1.65 Å", "O1 and O6": "1 S at 1.51 to 1.52 Å and 1 Ag at 2.02 Å (S–O–Ag 116 to 121°)", "O2, O4 and O5": "1 S at 1.43 Å and 1 Li at 2.07 to 2.18 Å", "O3": "1 S at 1.42 Å", "O7": "2 S at 1.62 and 1.65 Å (123° apart)"}, "lowest_mixture_of_other_formulas": [{"formula": "AgS2O7", "space_group": "P-1", "share_of_atoms": 0.5, "formation_energy_eV_per_atom": -1.072, "structure_is_by_analogy": true}, {"formula": "Li2S5O16", "space_group": "C2/c", "share_of_atoms": 0.383, "formation_energy_eV_per_atom": -1.435, "structure_is_from": "OQMD"}, {"formula": "Li2S2O7", "space_group": "Pnma", "share_of_atoms": 0.092, "formation_energy_eV_per_atom": -1.769, "structure_is_from": "the Materials Project"}, {"formula": "O2", "space_group": "C2/m", "share_of_atoms": 0.025, "formation_energy_eV_per_atom": -0.028, "structure_is_from": "the Materials Project"}], "energy_above_that_mixture_meV_per_atom": 10}, "notes_on_the_results": {"notes": ["Through its 6 O, Li shares corners with 6 S. Through its 4 O, Ag shares corners with 4 S. Through its 4 O, S1 shares corners with 1 Li, 1 Ag and 1 S (S–O–S 123°). Through its 4 O, S2 shares corners with 2 Li, 1 Ag and 1 S (S–O–S 123°).", "No moments survive from a start with parallel spins.", "The band gap is indirect, from a point near k = (−0.37, 0.39, 0.34) to the zone-boundary point k = (0, 0, 0.5). The least direct gap lies at a point near k = (0.26, 0.09, 0.27). Here k is in the reciprocal axes of the conventional cell."]}, "run_times": {"relaxation_and_ground_state": ["The learned potential PET-MAD, first guess at the structure, which DFT may not use (20 atoms): 14 s on 4 vCPUs (Intel Xeon).", "r²SCAN single point, 2 runs (20 atoms): 7 s (40 k-points, spin-polarised) and 9 s (140 k-points) on 16 vCPUs (AMD EPYC).", "r²SCAN relaxation (20 atoms, 40 k-points, 11 steps): 17 s on 16 vCPUs (AMD EPYC).", "r²SCAN single point with band energies, 3 runs (20 atoms, 40 k-points): from 5 s (bands at 60 k-points) to 11 s (bands at 101 k-points) on 16 vCPUs (AMD EPYC), summing to 21 s.", "Together these used 15 vCPU-minutes."]}}